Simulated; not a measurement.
{"subject": "A step of wet etching: the Si–N bond of SiF₃–NHSiH₃, attacked in water by water, with 3 further water molecules", "context": "The cluster is a free molecule that stands for one site of silicon nitride, with no lattice to hold it. The etchant is met in rinses and every aqueous bath. Clusters and etchants are crossed systematically, so this needn't be a workable etch, and one step's rate isn't a film's etch rate.", "cluster_smiles": "F[Si:1](F)(F)[NH:2][SiH3]", "etchant_smiles": "[OH2:3]", "numbered_atoms": "1 is the centre, 2 leaves it, and 3 or an atom like it attacks. Protons on N, O, S and halogens are free to move, so the names are of the starting forms.", "total_charge": 0, "method": {"search": "A learned potential (OrbMol-v2), with a correction for the solvent that we fitted to DFT, searched at random for the complexes, intermediates and saddles, with protons passing directly or by way of the other molecules. It kept only paths on which the named etchant breaks the named bond, though a water may bind the centre too, and which leave the cluster's other bonds whole. So an attack by another of the molecules, on another bond or on a capping group may be faster. Most of that search ran on a quicker network that we taught to copy the potential, which then refined the lowest. All structures are closed shells, so no path by way of radicals, or of the solid's own electrons and holes, was searched.", "structures_and_vibrations": "B3LYP-D4 in PySCF, in a C-PCM continuum of water with SMD's radii (but at least 2 Å for metals), then converged the lowest candidates, followed each saddle downhill to both its ends by relaxations in short steps, and gave the vibrations, by differences of its forces. Its basis is def2-SVP on H to F, and def2-TZVP on heavier atoms without the main groups' f functions, with diffuse functions on N, chalcogens and halogens. Every structure, vibration and energy here is from DFT or beyond. ", "energies": "Final energies are single points by PySCF, in the def2-TZVPD basis with density fitting, in SMD's continuum of water at 25 °C, with SMD18's radii for Br and I and at least 2 Å for each metal. Elements past Kr have def2's scalar-relativistic core potentials, and there is no other relativity, no spin–orbit coupling and no counterpoise correction. The second continuum is C-PCM, with 1.2 times the van der Waals radii (1.32 Å for H, and at least 2.4 Å for metals) and no surface tensions. The values in a vacuum are on the same structures. There most ions with two or more negative charges don't bind their last electrons, which only the basis holds in. CCSD(T) is a composite estimate of its basis limit in a vacuum, with ωB97M-V's solvation energy added: Hartree–Fock in quadruple zeta, MP2's correlation extrapolated from triple and quadruple zeta (both by PySCF), and Psi4's DLPNO-CCSD(T) less its local MP2 in triple zeta, with its normal cut-offs, but for a tight one on pairs and looser ones on triples. The bases are jun-cc-pV(n+d)Z for H, B to F and Al to Cl, cc-pwCVnZ for the d block, and aug-cc-pwCVnZ less its highest diffuse shell for the heavier p block, with core potentials from Cu on. The d block's outer cores and the heavier p block's d shells are correlated, and other cores are frozen. On 14 small reactions of ours, the local approximation was 0.014 eV (0.6% of their mean size) from canonical CCSD(T) on average, and at most 0.04 eV (3%), and bound every complex a little too weakly.", "charges_and_bond_orders": "Charges, Wiberg's bond orders (both in intrinsic atomic orbitals) and frontier levels are ωB97M-V's in SMD. Atoms are numbered by their lines in that point's own structure, and angles are in degrees.", "free_energies": "A free energy adds to each method's energy the zero-point and thermal terms of a rigid rotor and harmonic oscillator, with Grimme's free-rotor entropy for soft modes, at 1 mol/L. Each state is the lowest arrangement that was found for it, with no symmetry number or entropy of conformers, so values are for one bond. Changes of conformer and of hydrogen bonds, the moves of protons away from an intermediate's centre or within the reactants' and products' complexes, and a metal's uptake of water are all taken to be fast.", "barriers_and_rates": "The barrier is the largest rise in free energy along the path, from the separate reactants, their complex, or any intermediate that is reached before that rise's top. B3LYP-D4, with estimated thermal terms, judges which minima off the path are so reached. But where such a minimum seemed deep enough to raise the barrier, and its way in lay within about 30 kJ/mol of that top, ωB97M-V at 25 °C settles it for all methods. Every method's barrier is along the path that is lowest by ωB97M-V, which needn't be its own lowest. Rates are Eyring's, with no tunnelling or recrossing. The continuum is that of pure water at 25 °C at every temperature, which is a rough stand-in for a hot or concentrated bath, and its own entropy is counted in the energy. Bringing molecules together costs a gas's entropy here, so a barrier from the separate reactants probably grows too fast with temperature, by roughly 15 kJ/mol in 100 K, and these rates give no reliable activation energy."}, "known_errors": "These calculations missed their check against measurements, in every method. On 31 measured rates of molecules in water, ωB97M-V's barriers are 13 kJ/mol (17%) off on average, which is over a hundredfold in rate. It orders 49 of 53 clearly different pairs of molecules' rates rightly, but its differences are about as far off as the measured ones are large. Against 19 etch rates of Si, Ge and their compounds, each taken as one site's barrier, it's 27 kJ/mol (30%) off, and orders only 16 of 21 clear pairs rightly, so it doesn't predict selectivities. Its 22 activation energies are 30 kJ/mol (51%) too low on average. No molecule tested an oxidation, fluoride's attack on Si, or any bond of Si or Ge but Si–O, and nothing tested HfO₂, ZrO₂, a low-k film or any III–V compound but AlN. For Si–N bonds, ωB97M-V's barriers are 38 kJ/mol (40%) too low on average against six etch rates of silicon nitride, and they wrongly make it faster than silica in dilute HF. In our own tests, three new searches in place of the one, with an earlier and less thorough way of following them up, moved 102 barriers by 4 kJ/mol (6%) on average, 13 of them by over 10, and by at most 26. Converging and vibrating the structures again in a triple-zeta basis on every atom moved 21 smaller cases' barriers by 1.2 kJ/mol (1.4%) on average, and by at most 4. The forces leave out the grid's response. Adding it, on a finer grid, moved 34 structures' free energies by 0.3 kJ/mol on average (0.4% of a typical barrier), and by at most 3.", "separate_reactants": {"about": "The zero of every level is the cluster alone at 1 mol/L, and the etchant together with its waters at 13.8 mol/L, which is pure water's 55.3 shared among such clusters, each in the continuum.", "cluster": {"centre": "Si2", "centre's_charge": 2.09, "centre's_neighbours": [{"atoms": "Si2–N5", "group": "NH(Si), which leaves", "length_ang": 1.665, "bond_order": 0.86, "charge": -1.22, "hydrogen_bonds_accepted": 0}, {"atoms": "Si2–F1", "group": "F", "length_ang": 1.595, "bond_order": 0.65, "charge": -0.57, "hydrogen_bonds_accepted": 0, "angle_from_the_leaving_atom": 115}, {"atoms": "Si2–F3", "group": "F", "length_ang": 1.59, "bond_order": 0.65, "charge": -0.57, "hydrogen_bonds_accepted": 0, "angle_from_the_leaving_atom": 111}, {"atoms": "Si2–F4", "group": "F", "length_ang": 1.592, "bond_order": 0.65, "charge": -0.57, "hydrogen_bonds_accepted": 0, "angle_from_the_leaving_atom": 113}], "highest_filled_eV": -10.574, "lowest_empty_eV": 0.729, "imaginary_modes_counted_as_real_per_cm": ["52i"]}, "etchant_with_its_waters": {"molecules": "4 H₂O", "highest_filled_eV": -11.552}}, "mechanism": "associative: the centre takes a new group, and the bond breaks afterwards", "lowest_path_found": [{"point": "the reactants' complex", "molecules": "Si₂H₄NF₃ + 4 H₂O", "free_energy_at_25_C_kJ_per_mol": {"ωB97M-V": 18.0, "PBE0-D3(BJ)": 16.9, "r²SCAN-D4": 15.4, "LC-ωPBE-D3(BJ)": 18.8, "CCSD(T)": 21.0, "ωB97M-V in C-PCM": 21.9}, "energy_without_thermal_terms_by_ωB97M-V_kJ_per_mol": -23.7, "centre": "Si2", "centre's_charge": 2.07, "centre's_neighbours": [{"atoms": "Si2–N5", "group": "NH(Si), which leaves", "length_ang": 1.661, "bond_order": 0.87, "charge": -1.23, "hydrogen_bonds_accepted": 0}, {"atoms": "Si2–F1", "group": "F", "length_ang": 1.595, "bond_order": 0.65, "charge": -0.57, "hydrogen_bonds_accepted": 0, "angle_from_the_leaving_atom": 111}, {"atoms": "Si2–F3", "group": "F", "length_ang": 1.596, "bond_order": 0.64, "charge": -0.57, "hydrogen_bonds_accepted": 0, "angle_from_the_leaving_atom": 116}, {"atoms": "Si2–F4", "group": "F", "length_ang": 1.593, "bond_order": 0.65, "charge": -0.57, "hydrogen_bonds_accepted": 0, "angle_from_the_leaving_atom": 113}]}, {"point": "saddle 1", "what": "Between the two ends of its descents, Si2–O10 forms.", "unstable_mode_per_cm": "44i", "that_mode_mostly_changes": ["Si2–O10"], "free_energy_at_25_C_kJ_per_mol": {"ωB97M-V": 25.3, "PBE0-D3(BJ)": 29.3, "r²SCAN-D4": 23.8, "LC-ωPBE-D3(BJ)": 29.0, "CCSD(T)": 30.8, "ωB97M-V in C-PCM": 31.2}, "energy_without_thermal_terms_by_ωB97M-V_kJ_per_mol": -24.5, "centre": "Si2", "centre's_charge": 2.04, "centre's_neighbours": [{"atoms": "Si2–N5", "group": "NH(Si), which leaves", "length_ang": 1.673, "bond_order": 0.85, "charge": -1.2, "hydrogen_bonds_accepted": 0}, {"atoms": "Si2–F1", "group": "F", "length_ang": 1.598, "bond_order": 0.64, "charge": -0.57, "hydrogen_bonds_accepted": 0, "angle_from_the_leaving_atom": 119}, {"atoms": "Si2–F3", "group": "F", "length_ang": 1.599, "bond_order": 0.64, "charge": -0.57, "hydrogen_bonds_accepted": 0, "angle_from_the_leaving_atom": 119}, {"atoms": "Si2–F4", "group": "F", "length_ang": 1.612, "bond_order": 0.61, "charge": -0.59, "hydrogen_bonds_accepted": 0, "angle_from_the_leaving_atom": 105}, {"atoms": "Si2–O10", "group": "OH₂", "length_ang": 2.577, "bond_order": 0.12, "charge": -0.74, "hydrogen_bonds_accepted": 1, "angle_from_the_leaving_atom": 80}]}, {"point": "intermediate 1", "what": "an adduct", "molecules": "Si₂H₆NOF₃ + 3 H₂O", "free_energy_at_25_C_kJ_per_mol": {"ωB97M-V": 3.7, "PBE0-D3(BJ)": 4.3, "r²SCAN-D4": -3.3, "LC-ωPBE-D3(BJ)": 1.1, "CCSD(T)": 12.3, "ωB97M-V in C-PCM": 10.9}, "energy_without_thermal_terms_by_ωB97M-V_kJ_per_mol": -44.3, "centre": "Si2", "centre's_charge": 1.98, "centre's_neighbours": [{"atoms": "Si2–N5", "group": "NH(Si), which leaves", "length_ang": 1.711, "bond_order": 0.79, "charge": -1.2, "hydrogen_bonds_accepted": 0}, {"atoms": "Si2–F1", "group": "F", "length_ang": 1.686, "bond_order": 0.52, "charge": -0.65, "hydrogen_bonds_accepted": 0, "angle_from_the_leaving_atom": 94}, {"atoms": "Si2–F3", "group": "F", "length_ang": 1.638, "bond_order": 0.6, "charge": -0.6, "hydrogen_bonds_accepted": 0, "angle_from_the_leaving_atom": 122}, {"atoms": "Si2–F4", "group": "F", "length_ang": 1.716, "bond_order": 0.47, "charge": -0.62, "hydrogen_bonds_accepted": 1, "angle_from_the_leaving_atom": 91}, {"atoms": "Si2–O7", "group": "OH₂", "length_ang": 1.732, "bond_order": 0.56, "charge": -0.73, "hydrogen_bonds_accepted": 0, "angle_from_the_leaving_atom": 124}]}, {"point": "saddle 2", "what": "Between the two ends of its descents, H16 moves from O7 to O9.", "unstable_mode_per_cm": "274i", "that_mode_mostly_changes": ["O7–H16", "O9–H16"], "free_energy_at_25_C_kJ_per_mol": {"ωB97M-V": 6.7, "PBE0-D3(BJ)": 5.3, "r²SCAN-D4": -3.7, "LC-ωPBE-D3(BJ)": 2.8, "CCSD(T)": 18.5, "ωB97M-V in C-PCM": 16.8}, "energy_without_thermal_terms_by_ωB97M-V_kJ_per_mol": -37.9, "note": "By ωB97M-V, with the thermal terms, it lies under a neighbouring minimum, and so is no barrier from that side.", "centre": "Si2", "centre's_charge": 1.97, "centre's_neighbours": [{"atoms": "Si2–N5", "group": "NH(Si), which leaves", "length_ang": 1.718, "bond_order": 0.77, "charge": -1.2, "hydrogen_bonds_accepted": 0}, {"atoms": "Si2–F1", "group": "F", "length_ang": 1.699, "bond_order": 0.51, "charge": -0.65, "hydrogen_bonds_accepted": 0, "angle_from_the_leaving_atom": 93}, {"atoms": "Si2–F3", "group": "F", "length_ang": 1.644, "bond_order": 0.59, "charge": -0.61, "hydrogen_bonds_accepted": 0, "angle_from_the_leaving_atom": 121}, {"atoms": "Si2–F4", "group": "F", "length_ang": 1.733, "bond_order": 0.46, "charge": -0.62, "hydrogen_bonds_accepted": 1, "angle_from_the_leaving_atom": 90}, {"atoms": "Si2–O7", "group": "OH", "length_ang": 1.7, "bond_order": 0.62, "charge": -0.81, "hydrogen_bonds_accepted": 1, "angle_from_the_leaving_atom": 124}], "other_changing_bonds": [{"atoms": "O7–H16", "length_ang": 1.264, "bond_order": 0.36}, {"atoms": "O9–H16", "length_ang": 1.155, "bond_order": 0.47}], "other_imaginary_modes_counted_as_real_per_cm": ["38i"]}, {"point": "intermediate 2", "what": "an adduct", "molecules": "Si₂H₅NOF₃⁻ + H₃O⁺ + 2 H₂O", "free_energy_at_25_C_kJ_per_mol": {"ωB97M-V": 12.7, "PBE0-D3(BJ)": 9.9, "r²SCAN-D4": 2.5, "LC-ωPBE-D3(BJ)": 10.0, "CCSD(T)": 24.6, "ωB97M-V in C-PCM": 25.1}, "energy_without_thermal_terms_by_ωB97M-V_kJ_per_mol": -50.2, "centre": "Si2", "centre's_charge": 1.96, "centre's_neighbours": [{"atoms": "Si2–N5", "group": "NH(Si), which leaves", "length_ang": 1.737, "bond_order": 0.73, "charge": -1.19, "hydrogen_bonds_accepted": 1}, {"atoms": "Si2–F1", "group": "F", "length_ang": 1.72, "bond_order": 0.48, "charge": -0.62, "hydrogen_bonds_accepted": 1, "angle_from_the_leaving_atom": 91}, {"atoms": "Si2–F3", "group": "F", "length_ang": 1.641, "bond_order": 0.6, "charge": -0.6, "hydrogen_bonds_accepted": 0, "angle_from_the_leaving_atom": 121}, {"atoms": "Si2–F4", "group": "F", "length_ang": 1.713, "bond_order": 0.49, "charge": -0.64, "hydrogen_bonds_accepted": 0, "angle_from_the_leaving_atom": 91}, {"atoms": "Si2–O9", "group": "OH", "length_ang": 1.693, "bond_order": 0.66, "charge": -0.86, "hydrogen_bonds_accepted": 1, "angle_from_the_leaving_atom": 123}]}, {"point": "saddle 3", "what": "Between the two ends of its descents, H11 moves from O7 to N5.", "unstable_mode_per_cm": "911i", "that_mode_mostly_changes": ["N5–H11", "O7–H11"], "free_energy_at_25_C_kJ_per_mol": {"ωB97M-V": 13.7, "PBE0-D3(BJ)": 8.2, "r²SCAN-D4": -0.5, "LC-ωPBE-D3(BJ)": 7.9, "CCSD(T)": 26.1, "ωB97M-V in C-PCM": 23.1}, "energy_without_thermal_terms_by_ωB97M-V_kJ_per_mol": -39.9, "centre": "Si2", "centre's_charge": 1.98, "centre's_neighbours": [{"atoms": "Si2–N5", "group": "NH(Si), which leaves", "length_ang": 1.794, "bond_order": 0.62, "charge": -1.09, "hydrogen_bonds_accepted": 1}, {"atoms": "Si2–F1", "group": "F", "length_ang": 1.633, "bond_order": 0.61, "charge": -0.59, "hydrogen_bonds_accepted": 0, "angle_from_the_leaving_atom": 119}, {"atoms": "Si2–F3", "group": "F", "length_ang": 1.735, "bond_order": 0.46, "charge": -0.62, "hydrogen_bonds_accepted": 1, "angle_from_the_leaving_atom": 88}, {"atoms": "Si2–F4", "group": "F", "length_ang": 1.683, "bond_order": 0.52, "charge": -0.64, "hydrogen_bonds_accepted": 0, "angle_from_the_leaving_atom": 91}, {"atoms": "Si2–O9", "group": "OH", "length_ang": 1.669, "bond_order": 0.71, "charge": -0.88, "hydrogen_bonds_accepted": 1, "angle_from_the_leaving_atom": 121}], "other_changing_bonds": [{"atoms": "N5–H11", "length_ang": 1.344, "bond_order": 0.38}, {"atoms": "O7–H11", "length_ang": 1.19, "bond_order": 0.45}]}, {"point": "intermediate 3", "what": "an adduct", "molecules": "Si₂H₆NOF₃ + 3 H₂O", "free_energy_at_25_C_kJ_per_mol": {"ωB97M-V": -17.9, "PBE0-D3(BJ)": -16.9, "r²SCAN-D4": -22.7, "LC-ωPBE-D3(BJ)": -20.5, "CCSD(T)": -12.9, "ωB97M-V in C-PCM": -15.3}, "energy_without_thermal_terms_by_ωB97M-V_kJ_per_mol": -73.4, "centre": "Si2", "centre's_charge": 2.01, "centre's_neighbours": [{"atoms": "Si2–N5", "group": "NH₂(Si), which leaves", "length_ang": 1.977, "bond_order": 0.43, "charge": -0.94, "hydrogen_bonds_accepted": 0}, {"atoms": "Si2–F1", "group": "F", "length_ang": 1.63, "bond_order": 0.6, "charge": -0.6, "hydrogen_bonds_accepted": 0, "angle_from_the_leaving_atom": 87}, {"atoms": "Si2–F3", "group": "F", "length_ang": 1.634, "bond_order": 0.58, "charge": -0.59, "hydrogen_bonds_accepted": 0, "angle_from_the_leaving_atom": 86}, {"atoms": "Si2–F4", "group": "F", "length_ang": 1.669, "bond_order": 0.56, "charge": -0.63, "hydrogen_bonds_accepted": 0, "angle_from_the_leaving_atom": 177}, {"atoms": "Si2–O8", "group": "OH", "length_ang": 1.636, "bond_order": 0.75, "charge": -0.91, "hydrogen_bonds_accepted": 1, "angle_from_the_leaving_atom": 87}]}, {"point": "held point 1", "what": "No lower saddle was found for this part, in which Si2–N5 breaks. In its place this is the structure relaxed with Si2–N5 held apart, from which DFT falls to the bonded side when it's let go.", "force_left_on_that_bond_eV_per_ang": 0.08, "free_energy_at_25_C_kJ_per_mol": {"ωB97M-V": -4.7, "PBE0-D3(BJ)": -5.2, "r²SCAN-D4": -12.9, "LC-ωPBE-D3(BJ)": -3.0, "CCSD(T)": -0.1, "ωB97M-V in C-PCM": 0.1}, "energy_without_thermal_terms_by_ωB97M-V_kJ_per_mol": -46.6, "centre": "Si2", "centre's_charge": 2.12, "centre's_neighbours": [{"atoms": "Si2–N5", "group": "NH₂(Si), which leaves", "length_ang": 3.417, "bond_order": 0, "charge": -1.03, "hydrogen_bonds_accepted": 0}, {"atoms": "Si2–F1", "group": "F", "length_ang": 1.589, "bond_order": 0.65, "charge": -0.57, "hydrogen_bonds_accepted": 0, "angle_from_the_leaving_atom": 73}, {"atoms": "Si2–F3", "group": "F", "length_ang": 1.589, "bond_order": 0.65, "charge": -0.57, "hydrogen_bonds_accepted": 0, "angle_from_the_leaving_atom": 72}, {"atoms": "Si2–F4", "group": "F", "length_ang": 1.594, "bond_order": 0.65, "charge": -0.58, "hydrogen_bonds_accepted": 0, "angle_from_the_leaving_atom": 174}, {"atoms": "Si2–O8", "group": "OH", "length_ang": 1.583, "bond_order": 0.85, "charge": -0.93, "hydrogen_bonds_accepted": 1, "angle_from_the_leaving_atom": 75}]}, {"point": "the products' complex", "molecules": "SiH₂O₂F₃⁻ + SiH₆N⁺ + 2 H₂O", "free_energy_at_25_C_kJ_per_mol": {"ωB97M-V": -48.3, "PBE0-D3(BJ)": -45.2, "r²SCAN-D4": -53.4, "LC-ωPBE-D3(BJ)": -50.3, "CCSD(T)": -40.5, "ωB97M-V in C-PCM": -45.2}, "energy_without_thermal_terms_by_ωB97M-V_kJ_per_mol": -104.8, "centre": "Si2", "centre's_charge": 2.0, "centre's_neighbours": [{"atoms": "Si2–N5", "group": "NH₃(Si), which leaves", "length_ang": 3.837, "bond_order": 0, "charge": -0.79, "hydrogen_bonds_accepted": 0}, {"atoms": "Si2–F1", "group": "F", "length_ang": 1.692, "bond_order": 0.51, "charge": -0.65, "hydrogen_bonds_accepted": 0}, {"atoms": "Si2–F3", "group": "F", "length_ang": 1.648, "bond_order": 0.57, "charge": -0.6, "hydrogen_bonds_accepted": 0}, {"atoms": "Si2–F4", "group": "F", "length_ang": 1.732, "bond_order": 0.47, "charge": -0.63, "hydrogen_bonds_accepted": 1}, {"atoms": "Si2–O8", "group": "OH", "length_ang": 1.672, "bond_order": 0.68, "charge": -0.88, "hydrogen_bonds_accepted": 1}, {"atoms": "Si2–O9", "group": "OH", "length_ang": 1.661, "bond_order": 0.73, "charge": -0.92, "hydrogen_bonds_accepted": 0}], "imaginary_modes_counted_as_real_per_cm": ["14i"]}], "barrier": {"at_25_C_kJ_per_mol": {"ωB97M-V": 25.3, "PBE0-D3(BJ)": 29.3, "r²SCAN-D4": 23.8, "LC-ωPBE-D3(BJ)": 29.0, "CCSD(T)": 30.8, "ωB97M-V in C-PCM": 31.2}, "range_over_the_methods_kJ_per_mol": 7.4, "that_range_as_percent_of_ωB97M-V's_barrier": 29, "by_ωB97M-V_it_runs": "from the separate reactants to saddle 1", "its_parts_by_ωB97M-V_kJ_per_mol": {"energy_in_a_vacuum": -24.6, "the_continuum": 0.1, "zero_point_energy": 7.1, "thermal_enthalpy": 1.0, "minus_T_times_entropy": 41.7}, "the_same_rise_by_the_structures'_B3LYP-D4_kJ_per_mol": 24.3}, "rates": [{"celsius": 25, "barrier_by_ωB97M-V_kJ_per_mol": 25.3, "log10_of_the_rate_per_second_in_pure_water": {"ωB97M-V": 8.4, "PBE0-D3(BJ)": 7.7, "r²SCAN-D4": 8.6, "LC-ωPBE-D3(BJ)": 7.7, "CCSD(T)": 7.4, "ωB97M-V in C-PCM": 7.3}}, {"celsius": 80, "barrier_by_ωB97M-V_kJ_per_mol": 33.7, "log10_of_the_rate_per_second_in_pure_water": {"ωB97M-V": 7.9, "PBE0-D3(BJ)": 7.3, "r²SCAN-D4": 8.1, "LC-ωPBE-D3(BJ)": 7.3, "CCSD(T)": 7.1, "ωB97M-V in C-PCM": 7.0}}, {"celsius": 160, "barrier_by_ωB97M-V_kJ_per_mol": 45.9, "log10_of_the_rate_per_second_in_pure_water": {"ωB97M-V": 7.4, "PBE0-D3(BJ)": 6.9, "r²SCAN-D4": 7.6, "LC-ωPBE-D3(BJ)": 7.0, "CCSD(T)": 6.8, "ωB97M-V in C-PCM": 6.7}}], "net_reaction": {"about": "That bond's reaction with the neutral reagent, between separate molecules in the continuum with no explicit water, each at 1 mol/L but for water, which is pure. Against eight measured equilibria, ωB97M-V's net reactions are 28 kJ/mol (109%) too favourable for the four in which HF replaces a borate's OH, and 6 (47%) off on average for the rest.", "smiles": "F[Si](F)(F)N[SiH3] + O >> N[SiH3] + O[Si](F)(F)F", "free_energy_at_25_C_kJ_per_mol": {"ωB97M-V": -30.4, "PBE0-D3(BJ)": -28.5, "r²SCAN-D4": -34.3, "LC-ωPBE-D3(BJ)": -26.5, "CCSD(T)": -30.7, "ωB97M-V in C-PCM": -35.9}, "energy_without_thermal_terms_by_ωB97M-V_kJ_per_mol": -14.7}, "other_saddles_or_held_points": {"about": "These are the structures' own B3LYP-D4 energies, with no thermal terms, above the reactants' complex. None is on the paths above.", "list": [{"between": ["intermediate 3", "an adduct"], "is_a_saddle": true, "energy_kJ_per_mol": -23.4, "changing_bonds_ang": ["Si–O 2.86"]}, {"between": ["the products' complex", "an adduct"], "is_a_saddle": true, "energy_kJ_per_mol": -6.4, "changing_bonds_ang": ["Si–N 3.12"]}]}, "starts_in_the_search": 10169, "series": ["Si–NHSiH₃, with NH₂ or F on the centre, in which what changes is the number of F groups on the centre", "Si–NHSiH₃, with OH or F on the centre, in which what changes is the number of F groups on the centre", "SiF–NHSiH₃, with F or NHSiH₃ on the centre, in which what changes is the number of NHSiH₃ groups on the centre", "SiF₃ bound to N, in which what changes is the group that leaves", "SiF₃ bound to SiH₃ through a bridge, in which what changes is the bridge", "SiF₃–NHSiH₃ with each etchant"], "structures_ang": {"the separate cluster": ["F -2.493 -0.786 0.443", "Si -0.960 -1.150 0.191", "F -0.866 -1.523 -1.352", "F -0.737 -2.488 1.025", "N 0.131 0.044 0.590", "Si 0.981 1.204 -0.412", "H 0.312 0.137 1.595", "H 0.671 2.580 0.040", "H 0.517 0.998 -1.800", "H 2.444 0.985 -0.320"], "the reactants' complex": ["F -0.723 2.499 -2.810", "Si -0.855 1.860 -1.355", "F -2.266 1.115 -1.394", "F -1.058 3.064 -0.333", "N 0.465 0.923 -0.980", "Si 1.516 -0.020 -2.007", "O 0.949 -2.302 1.308", "O -1.594 -1.833 0.362", "O 1.014 0.370 1.838", "O -1.719 0.546 1.753", "H 0.673 0.835 0.030", "H 1.469 -1.450 -1.620", "H 2.916 0.455 -1.889", "H 1.039 0.143 -3.398", "H 0.047 -2.217 0.908", "H 1.128 -0.609 1.736", "H 1.532 -2.512 0.563", "H -1.726 -0.969 0.825", "H 1.680 0.665 2.476", "H -0.754 0.573 1.955", "H -2.160 0.472 2.612", "H -1.573 -1.609 -0.580"], "saddle 1": ["F -0.227 2.698 1.373", "Si 0.962 1.929 0.631", "F 1.271 2.693 -0.739", "F 2.227 2.380 1.523", "N 0.994 0.256 0.654", "Si 2.117 -0.881 1.360", "O -0.938 -2.286 -0.586", "O -2.514 -0.446 0.728", "O -0.440 -0.477 -2.594", "O -1.128 1.408 -0.785", "H 0.212 -0.199 0.183", "H 1.534 -1.533 2.559", "H 2.427 -1.931 0.361", "H 3.349 -0.160 1.743", "H -1.435 -3.079 -0.836", "H -1.569 -1.734 -0.061", "H -2.108 0.312 0.245", "H -2.241 -0.330 1.650", "H -0.569 -1.206 -1.937", "H 0.514 -0.454 -2.761", "H -0.902 0.832 -1.563", "H -1.535 2.209 -1.146"], "intermediate 1": ["F 0.070 2.427 1.198", "Si 0.486 0.801 1.032", "F 1.984 1.100 1.625", "F 0.962 -0.814 0.702", "N -0.794 0.256 2.027", "Si -1.230 -1.370 2.440", "O 0.356 1.020 -0.681", "O -0.435 3.198 -1.785", "O 0.635 -0.652 -2.535", "O 0.628 -2.914 -1.046", "H -1.379 0.985 2.432", "H -0.146 -2.093 3.153", "H -1.605 -2.183 1.255", "H -2.408 -1.287 3.340", "H 0.055 1.907 -1.092", "H 0.506 0.296 -1.423", "H -0.390 3.128 -2.753", "H 0.119 3.964 -1.563", "H 0.628 -1.558 -2.127", "H 1.499 -0.566 -2.969", "H -0.243 -3.331 -0.955", "H 0.702 -2.316 -0.276"], "saddle 2": ["F 0.047 2.433 1.182", "Si 0.495 0.804 1.005", "F 1.973 1.134 1.645", "F 1.016 -0.832 0.766", "N -0.800 0.249 1.987", "Si -1.213 -1.376 2.411", "O 0.412 0.967 -0.685", "O -0.406 3.230 -1.827", "O 0.476 -0.675 -2.459", "O 0.671 -2.824 -1.040", "H -1.411 0.973 2.363", "H -0.146 -2.069 3.179", "H -1.533 -2.223 1.232", "H -2.425 -1.306 3.269", "H 0.117 1.845 -1.059", "H 0.473 0.101 -1.604", "H -0.144 3.261 -2.761", "H -0.022 4.032 -1.437", "H 0.538 -1.591 -2.014", "H 1.281 -0.560 -2.993", "H -0.167 -3.300 -0.925", "H 0.768 -2.273 -0.234"], "intermediate 2": ["F -1.920 0.069 0.105", "Si -0.849 -1.276 0.136", "F -2.143 -2.280 0.040", "F 0.190 -2.636 0.222", "N -0.043 -0.723 -1.300", "Si 1.008 -1.689 -2.301", "O 1.710 1.450 -0.298", "O -1.783 2.618 1.083", "O -0.380 -0.804 1.693", "O 0.433 1.641 1.913", "H -0.533 0.021 -1.797", "H 2.312 -1.935 -1.641", "H 0.424 -2.997 -2.690", "H 1.250 -0.905 -3.540", "H 1.200 0.689 -0.667", "H 2.622 1.131 -0.213", "H -2.035 1.752 0.697", "H -2.445 2.801 1.769", "H 0.253 -1.412 2.107", "H 1.028 1.660 1.072", "H 0.120 0.670 1.948", "H -0.419 2.157 1.663"], "saddle 3": ["F -1.083 1.608 2.550", "Si -0.270 1.167 1.204", "F -0.279 -0.471 1.774", "F -0.294 2.750 0.633", "N -1.200 0.602 -0.222", "Si -2.547 -0.552 -0.015", "O 0.507 -0.539 -1.705", "O 2.415 1.279 -1.432", "O 1.399 1.185 1.189", "O 1.121 -2.329 0.156", "H -0.307 0.009 -1.032", "H -3.473 -0.316 -1.146", "H -3.247 -0.319 1.267", "H -2.019 -1.930 -0.073", "H 0.804 -1.308 -1.132", "H 1.291 0.091 -1.743", "H 3.333 0.972 -1.484", "H 2.223 1.367 -0.471", "H 1.814 0.377 1.528", "H -1.503 1.405 -0.784", "H 0.687 -3.193 0.083", "H 0.630 -1.855 0.856"], "intermediate 3": ["F 2.983 -1.028 -0.225", "Si 1.961 0.241 -0.195", "F 2.556 1.602 0.484", "F 2.436 0.733 -1.717", "N 1.496 -0.319 1.643", "Si 0.659 0.884 2.714", "O -1.955 -0.953 0.441", "O 0.376 0.075 -0.567", "O -3.063 -0.609 -2.065", "O -0.729 0.534 -2.932", "H 2.361 -0.627 2.107", "H -0.216 1.716 1.869", "H 1.720 1.677 3.363", "H -0.126 0.122 3.707", "H -1.827 -1.886 0.670", "H 0.932 -1.175 1.566", "H -1.068 -0.637 0.150", "H -0.374 0.006 -3.663", "H -2.771 -0.762 -1.132", "H -3.811 0.004 -2.000", "H -1.611 0.132 -2.722", "H 0.071 0.271 -1.499"], "held point 1": ["F 2.226 1.076 1.494", "Si 0.768 1.501 1.960", "F 0.352 2.806 1.154", "F 0.938 2.013 3.460", "N 0.543 0.700 -1.354", "Si 2.038 -0.026 -1.797", "O -1.999 -1.829 -0.869", "O -0.315 0.349 1.883", "O -0.026 -1.986 0.968", "O -2.638 0.612 0.233", "H 0.259 1.575 -1.793", "H 2.104 -0.584 -3.180", "H 2.301 -1.151 -0.864", "H 3.111 0.993 -1.685", "H -2.313 -0.942 -0.565", "H -1.732 -1.704 -1.793", "H -3.451 0.610 0.760", "H -0.143 -0.606 1.510", "H -0.684 -2.013 0.221", "H -0.270 0.108 -1.191", "H 0.843 -2.124 0.560", "H -1.911 0.622 0.888"], "the products' complex": ["F -3.465 0.124 1.099", "Si -2.007 0.892 0.715", "F -2.152 0.390 -0.848", "F -0.510 1.637 0.264", "N 0.916 0.202 -1.674", "Si -0.018 -1.219 -2.345", "O 2.865 -0.684 0.078", "O -1.139 -0.097 1.747", "O -2.651 2.359 1.152", "O 1.522 -0.017 2.339", "H 0.342 0.820 -1.064", "H -1.061 -0.686 -3.235", "H 0.991 -2.001 -3.087", "H -0.534 -1.952 -1.178", "H 2.405 -0.503 0.940", "H 1.717 -0.131 -1.064", "H -1.672 -0.741 2.236", "H 0.552 -0.053 2.146", "H -2.045 3.106 1.044", "H 2.972 -1.647 0.042", "H 1.651 -0.598 3.103", "H 1.321 0.796 -2.410"]}, "run_times": ["search by a learned potential (OrbMol-v2) plus a model of solvation, 2 runs (12 to 22 atoms): 287 to 901 s each on 16 vCPUs (AMD EPYC, Intel Xeon).", "convergence of saddles, with the descents to their ends, by B3LYP-D4 in C-PCM water, in PySCF, 7 runs (22 atoms): 358 to 823 s each on 8 vCPUs (AMD EPYC, Intel Xeon).", "relaxation of the lowest candidates by B3LYP-D4 in C-PCM water, in PySCF, 6 runs (22 atoms): 245 to 410 s each on 8 vCPUs (AMD EPYC, Intel Xeon).", "vibrations by B3LYP-D4 in C-PCM water, in PySCF, 9 runs (22 atoms): 370 to 654 s each on 16 vCPUs (AMD EPYC, Intel Xeon).", "search by a learned potential (OrbMol-v2) plus a model of solvation, 4 runs (3 to 10 atoms): 10 to 213 s each on 4 vCPUs (AMD EPYC).", "relaxation of the lowest candidates by B3LYP-D4 in C-PCM water, in PySCF, 5 runs (3 to 12 atoms): 16 to 163 s each on 4 vCPUs (AMD EPYC).", "vibrations by B3LYP-D4 in C-PCM water, in PySCF, 5 runs (3 to 12 atoms): 7 to 235 s each on 4 vCPUs (AMD EPYC, Intel Xeon).", "def2-TZVPD single points in PySCF, in four functionals in SMD water, and in ωB97M-V also in C-PCM and a vacuum, 14 runs (3 to 22 atoms): 18 to 550 s each on 4 vCPUs (AMD EPYC, Intel Xeon)."]}